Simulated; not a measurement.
{"property": "hyperfine couplings of a paramagnetic defect, as ESR and ENDOR would see them", "host": "β-Ga₂O₃", "formula": "Ga2O3", "defect": "Ca on a site of Ga", "symbol": "Ca_Ga", "charge": 0, "spin_S": "1/2", "lies_on": "site 2 of Ga's 2 kinds (6 O at a mean 2.00 Å in the crystal)", "method": "Every coupling is calculated by DFT, and not measured, in the plane-wave PAW program VASP 6.6.1 (a patched build), with the tensors as in Szász, Hornos, Marsman and Gali (Phys. Rev. B 88, 075202). Each is under its method's name: the screened hybrid HSE06; DD-PBE0, an unscreened hybrid with a share of 1/ε∞ = 0.265 of exact exchange (with ε∞ from r²SCAN in our DFT code); the meta-GGA r²SCAN; or the GGA PBEsol. With less exact exchange a trapped carrier tends to spread further. The cell has 170 sites, on r²SCAN's lattice from our DFT code, with the Γ point alone, a cutoff of 405 eV and the PAW files Ca_sv_GW, Ga_d_GW and O. The starting structure and the spin came from an earlier search over sites, shapes and spins, in r²SCAN and HSE06 in our DFT code. HSE06 relaxed it at that spin, aiming at forces under 0.05 eV/Å. Each method was then made self-consistent at that one structure and spin, from HSE06's orbitals. The contact term includes VASP's perturbative term for the core's polarisation at O, which VASP finds with a GGA's potential in every method. It leaves out the frozen core's polarisation at Ca and Ga. The calculation is scalar-relativistic, with no spin–orbit coupling, and so has no g shift and no orbital term. It has no vibrations either. Nuclear spins, moments and abundances are from EasySpin's table, after Stone (IAEA INDC(NDS)-0658 and 0650).", "lab_check": "For nuclei other than transition-metal guests' own, the method passed its check against 73 measured couplings of 45 centres: HSE06's median error in a coupling's size was 7%, with 65 within 30%. DD-PBE0's was 7%, r²SCAN's 10% and PBEsol's 19%. HSE06's median error in 16 measured quadrupole couplings' sizes was 8%, and 58 of 71 centres had the point group of their source's model. Signs weren't checked, and many of the measured values were read from abstracts or from others' tables. Another 8 measured centres have no finished calculation.", "known_error": "In tests in HSE06 on a few centres, the largest coupling of the atom with the most spin changed by up to 7% in a cell twice as large (5 centres, in SiC, AlN, Si₃N₄ and HfO₂), by up to 3% with a higher cutoff and finer grids (9 centres), and by under 1% when relaxed further (10). In the first two of those tests, weaker couplings changed by up to 11% and 6%. All of those were at the Γ point. For five more centres in smaller cells of InGaZnO₄, In₂O₃ and ZnO, three of them at a mean-value point, the higher cutoff and finer grids changed none by over 4%. In narrower gaps the spin reaches further, and the errors are larger: for Se⁺ in Si, in PBEsol, 512 sites on a mesh changed the nearest Si's coupling by about 20%, and a weaker one by over a factor of two. Each PAW file was tested on a few small radicals or free ions, against all-electron X2C in PySCF in the same functional, with the coupling's operator by our own code. Each isotope below has VASP's error in a for the worst test with s-like spin, and for the worst with pure p or d spin, whose a comes from polarisation alone, where there was such a test. Those errors are percentages of the all-electron HSE06 value, and a positive one lies on the side away from zero. With p or d spin, much of r²SCAN's and PBEsol's difference from HSE06 in a is this error in the core's treatment, so b and the atoms' spins compare the functionals more fairly. The field gradients weren't tested in that way. Quadrupole couplings of B, Zn, Ga, Ge and In may be somewhat off. Searching 61 defects again, with three times the random moves, found a lower state at 7 of their 183 stable charges (4%).", "definitions": "Couplings are for H = S·A·I, with the state's whole spin S, and include the sign of the isotope's magnetic moment. The isotropic part a is the contact term. The axial part b is half of the dipolar principal value of largest size, so an axial tensor has a + 2b along its axis and a − b across it. At g = 2, 28.0 MHz splits a line by 1 mT. Vzz is the electric field gradient's principal value of largest size, and η is |Vxx − Vyy|/|Vzz|. In the methods other than HSE06, b and Vzz are from the principal values whose axes lie nearest to HSE06's. An atom's spin is the net spin, in electrons, of all the space that is nearer to it than to any other atom, so a vacancy's is shared among its neighbours. The parts by angular momentum are those within its PAW sphere, which misses much of a diffuse orbital and can take in some of a neighbour's. Places are in Å from the defect's middle. They and the axes are in the Cartesian frame of the primitive cell below. A small v is a vacancy.", "structure_in_HSE06": {"in_words": "One Ca lies on a 6-fold site of Ga, with 6 O at 2.14 to 2.32 Å.", "atoms_as_element_x_y_z_spin": ["Ca 0.00 0.00 0.00 0.00", "O -2.11 -0.04 -0.36 0.01", "O 0.50 1.74 -1.22 0.00", "O 2.08 -0.06 0.84 0.00", "O -0.11 1.66 1.53 0.00", "O -0.11 -1.74 1.51 0.00", "O 0.41 -1.86 -1.32 0.86"]}, "spin_on_all_atoms_by_element": {"HSE06": {"Ca": 0.0, "Ga": -0.01, "O": 1.02}, "DD-PBE0": {"Ca": 0.0, "Ga": -0.01, "O": 1.02}, "r²SCAN": {"Ca": 0.0, "Ga": -0.02, "O": 1.02}, "PBEsol": {"Ca": 0.0, "Ga": -0.01, "O": 1.02}}, "isotopes": {"⁴³Ca": {"I": "7/2", "γ/2π_MHz/T": -2.869, "Q_barn": -0.0408, "natural_abundance_percent": 0.135, "tests_on_radicals": {"with s-like spin": {"all_electron_a_in_HSE06_MHz": -299, "VASP's_error_percent": {"HSE06": 2, "r²SCAN": 3, "PBEsol": 3}}, "VASP's_error_in_b_in_HSE06_percent": -3}}, "¹⁷O": {"I": "5/2", "γ/2π_MHz/T": -5.774, "Q_barn": -0.0256, "natural_abundance_percent": 0.038, "tests_on_radicals": {"with s-like spin": {"all_electron_a_in_HSE06_MHz": -275, "VASP's_error_percent": {"HSE06": 3, "r²SCAN": 15, "PBEsol": 6}}, "with pure p spin": {"all_electron_a_in_HSE06_MHz": -58.8, "VASP's_error_percent": {"HSE06": 5, "r²SCAN": 69, "PBEsol": 19}}, "VASP's_error_in_b_in_HSE06_percent": 2}}, "⁶⁹Ga": {"I": "3/2", "γ/2π_MHz/T": 10.248, "Q_barn": 0.171, "natural_abundance_percent": 60.108, "tests_on_radicals": {"with s-like spin": {"all_electron_a_in_HSE06_MHz": 1783, "VASP's_error_percent": {"HSE06": -1, "r²SCAN": -3, "PBEsol": 0}}, "with pure p spin": {"all_electron_a_in_HSE06_MHz": -310, "VASP's_error_percent": {"HSE06": 22, "r²SCAN": 31, "PBEsol": 5}}, "VASP's_error_in_b_in_HSE06_percent": -2}}}, "about_the_shells": "No symmetry was imposed on the runs. The approximate point group has those of the crystal's operations that keep the nearby atoms within 0.07 Å (0.2 Å in a flexible network, if its bonds match), and the main spins and their couplings within 15%, in HSE06 or on a mesh if one was run. Spins and tensors are averaged over it, since the supercell and its k-point often have less symmetry than the defect. Where they split like nuclei by more than that, the group found is too low. A shell is the nuclei of one element that lie about as far from the defect's middle and whose principal values match within about 5% of the largest, by symmetry or by chance. Its values are their mean, and its place, neighbours and axis are those of one of them. Only the defect's own atoms, those with the most spin and the most strongly coupled are given, and none that lies nearly as close to the defect's image in the next cell. The values are for one frozen structure, whose spin can be gathered on fewer atoms than ESR finds. A real centre that hops or tunnels between like distortions shows their average, and one on another of the host's sites may differ.", "approximate_point_group": "C1", "shells": [{"nucleus": "⁴³Ca", "count": 1, "role": "the defect's own", "place_Å": "0.00 0.00 0.00", "from_the_nearest_atom_with_the_most_spin_Å": 2.32, "neighbours": "6 O at 2.14 to 2.32 Å", "spin_on_each_atom": {"HSE06": -0.001, "DD-PBE0": -0.001, "r²SCAN": -0.003, "PBEsol": -0.003}, "spin_in_its_sphere_in_HSE06": {"s": -0.001, "d": -0.001}, "isotropic_a_MHz": {"HSE06": 2.24, "DD-PBE0": 2.2, "r²SCAN": 2.65, "PBEsol": 1.89}, "axial_b_MHz": {"HSE06": -0.45, "DD-PBE0": -0.46, "r²SCAN": -0.3, "PBEsol": -0.15}, "principal_values_in_HSE06_MHz": [2.73, 2.64, 1.34], "axis_of_b_in_HSE06": "0.10 0.85 0.52", "quadrupole_coupling_eQVzz/h_MHz": {"HSE06": -3.97, "DD-PBE0": -4.0, "r²SCAN": -3.71, "PBEsol": -3.29}, "η_in_HSE06": 0.4}, {"nucleus": "¹⁷O", "count": 1, "role": "the one with the most spin in HSE06", "place_Å": "0.41 -1.86 -1.32", "neighbours": "2 Ga at 1.91 to 2.07 Å and 1 Ca at 2.32 Å", "spin_on_each_atom": {"HSE06": 0.855, "DD-PBE0": 0.868, "r²SCAN": 0.714, "PBEsol": 0.515}, "spin_in_its_sphere_in_HSE06": {"s": 0.013, "p": 0.68}, "isotropic_a_MHz": {"HSE06": -54.6, "DD-PBE0": -56.0, "r²SCAN": -90.7, "PBEsol": -23.7}, "core's_part_of_a_in_HSE06_MHz": 107, "axial_b_MHz": {"HSE06": -126, "DD-PBE0": -128, "r²SCAN": -107, "PBEsol": -75.1}, "principal_values_in_HSE06_MHz": [-308, 73.4, 70.3], "axis_of_b_in_HSE06": "0.99 -0.07 -0.11", "quadrupole_coupling_eQVzz/h_MHz": {"HSE06": -14.2, "DD-PBE0": -14.5, "r²SCAN": -11.3, "PBEsol": -6.83}, "η_in_HSE06": 0.57}, {"nucleus": "⁶⁹Ga", "count": 1, "place_Å": "-0.16 -1.59 -3.12", "from_the_nearest_atom_with_the_most_spin_Å": 1.91, "neighbours": "4 O at 1.81 to 1.91 Å", "spin_on_each_atom": {"HSE06": -0.005, "DD-PBE0": -0.005, "r²SCAN": -0.006, "PBEsol": -0.003}, "spin_in_its_sphere_in_HSE06": {"s": -0.004, "p": -0.009, "d": 0.005}, "isotropic_a_MHz": {"HSE06": -73.8, "DD-PBE0": -73.3, "r²SCAN": -74.2, "PBEsol": -54.3}, "axial_b_MHz": {"HSE06": 1.92, "DD-PBE0": 1.97, "r²SCAN": 1.52, "PBEsol": 1.56}, "principal_values_in_HSE06_MHz": [-76.8, -74.6, -69.9], "axis_of_b_in_HSE06": "-0.45 0.00 0.89", "quadrupole_coupling_eQVzz/h_MHz": {"HSE06": 37.1, "DD-PBE0": 37.5, "r²SCAN": 32.6, "PBEsol": 28.2}, "η_in_HSE06": 0.22}, {"nucleus": "⁶⁹Ga", "count": 1, "place_Å": "0.00 -3.21 0.19", "from_the_nearest_atom_with_the_most_spin_Å": 2.07, "neighbours": "6 O at 1.94 to 2.07 Å", "spin_on_each_atom": {"HSE06": -0.005, "DD-PBE0": -0.005, "r²SCAN": -0.006, "PBEsol": -0.004}, "spin_in_its_sphere_in_HSE06": {"s": -0.003, "p": -0.005}, "isotropic_a_MHz": {"HSE06": -44.1, "DD-PBE0": -43.5, "r²SCAN": -44.3, "PBEsol": -37.1}, "axial_b_MHz": {"HSE06": -0.5, "DD-PBE0": -0.5, "r²SCAN": -0.54, "PBEsol": -0.26}, "principal_values_in_HSE06_MHz": [-45.1, -43.9, -43.2], "axis_of_b_in_HSE06": "0.84 -0.30 0.45", "quadrupole_coupling_eQVzz/h_MHz": {"HSE06": 15.4, "DD-PBE0": 15.7, "r²SCAN": 12.8, "PBEsol": 10.3}, "η_in_HSE06": 0.7}, {"nucleus": "¹⁷O", "count": 1, "place_Å": "2.76 -3.05 -2.31", "from_the_nearest_atom_with_the_most_spin_Å": 2.81, "neighbours": "3 Ga at 1.84 to 1.97 Å", "spin_on_each_atom": {"HSE06": 0.056, "DD-PBE0": 0.052, "r²SCAN": 0.092, "PBEsol": 0.101}, "spin_in_its_sphere_in_HSE06": {"s": 0.002, "p": 0.051}, "isotropic_a_MHz": {"HSE06": -12.1, "DD-PBE0": -12.1, "r²SCAN": -17.5, "PBEsol": -10.1}, "core's_part_of_a_in_HSE06_MHz": 8.43, "axial_b_MHz": {"HSE06": -10.2, "DD-PBE0": -9.47, "r²SCAN": -15.4, "PBEsol": -15.8}, "principal_values_in_HSE06_MHz": [-32.5, -2.06, -1.8], "axis_of_b_in_HSE06": "0.90 -0.33 -0.29", "quadrupole_coupling_eQVzz/h_MHz": {"HSE06": 4.29, "DD-PBE0": 4.36, "r²SCAN": 3.55, "PBEsol": 3.44}, "η_in_HSE06": 0.49}, {"nucleus": "¹⁷O", "count": 1, "place_Å": "-1.87 -3.05 -0.32", "from_the_nearest_atom_with_the_most_spin_Å": 2.77, "neighbours": "3 Ga at 1.86 to 1.95 Å", "spin_on_each_atom": {"HSE06": 0.037, "DD-PBE0": 0.035, "r²SCAN": 0.054, "PBEsol": 0.062}, "spin_in_its_sphere_in_HSE06": {"s": 0.001, "p": 0.034}, "isotropic_a_MHz": {"HSE06": -7.43, "DD-PBE0": -7.66, "r²SCAN": -8.79, "PBEsol": -4.65}, "core's_part_of_a_in_HSE06_MHz": 5.59, "axial_b_MHz": {"HSE06": -7.02, "DD-PBE0": -6.7, "r²SCAN": -9.6, "PBEsol": -10.0}, "principal_values_in_HSE06_MHz": [-21.5, -0.55, -0.27], "axis_of_b_in_HSE06": "0.73 0.38 -0.57", "quadrupole_coupling_eQVzz/h_MHz": {"HSE06": 6.7, "DD-PBE0": 6.72, "r²SCAN": 6.21, "PBEsol": 5.98}, "η_in_HSE06": 0.16}, {"nucleus": "⁶⁹Ga", "count": 1, "place_Å": "3.12 -4.59 -3.49", "from_the_nearest_atom_with_the_most_spin_Å": 4.41, "neighbours": "6 O at 1.94 to 2.08 Å", "spin_on_each_atom": {"HSE06": 0.0, "DD-PBE0": 0.0, "r²SCAN": 0.0, "PBEsol": 0.0}, "spin_in_its_sphere_in_HSE06": {"d": 0.001}, "isotropic_a_MHz": {"HSE06": -8.39, "DD-PBE0": -7.68, "r²SCAN": -13.3, "PBEsol": -10.1}, "axial_b_MHz": {"HSE06": 0.71, "DD-PBE0": 0.68, "r²SCAN": 0.78, "PBEsol": 0.72}, "principal_values_in_HSE06_MHz": [-9.23, -8.97, -6.98], "axis_of_b_in_HSE06": "-0.16 0.79 0.60", "quadrupole_coupling_eQVzz/h_MHz": {"HSE06": 11.9, "DD-PBE0": 11.9, "r²SCAN": 11.5, "PBEsol": 11.4}, "η_in_HSE06": 0.3}, {"nucleus": "⁶⁹Ga", "count": 1, "place_Å": "3.15 -1.54 -3.49", "from_the_nearest_atom_with_the_most_spin_Å": 3.51, "neighbours": "6 O at 1.93 to 2.08 Å", "spin_on_each_atom": {"HSE06": -0.001, "DD-PBE0": -0.001, "r²SCAN": -0.002, "PBEsol": -0.001}, "spin_in_its_sphere_in_HSE06": {"p": -0.001}, "isotropic_a_MHz": {"HSE06": -7.03, "DD-PBE0": -6.52, "r²SCAN": -13.7, "PBEsol": -14.8}, "axial_b_MHz": {"HSE06": 0.42, "DD-PBE0": 0.42, "r²SCAN": 0.42, "PBEsol": 0.34}, "principal_values_in_HSE06_MHz": [-7.51, -7.38, -6.19], "axis_of_b_in_HSE06": "0.77 0.01 -0.64", "quadrupole_coupling_eQVzz/h_MHz": {"HSE06": 8.23, "DD-PBE0": 8.26, "r²SCAN": 8.02, "PBEsol": 8.08}, "η_in_HSE06": 0.3}], "agreement_between_methods": {"about": "Each is against HSE06. The overlap is 1 − Σ|s − s′|/Σ(|s| + |s′|) over all atoms, and is 1 where their spins are the same. The counts and the mean are over the shells above that have a principal value of 5 MHz or more in HSE06, and the mean is of the changes' sizes, in the principal value whose axis lies nearest to that of HSE06's largest. DD-PBE0 has nearly HSE06's share of exact exchange in this host, so their agreement is little test.", "DD-PBE0": {"overlap_of_the_atoms'_spins": 0.99, "shells_with_the_same_sign_of_a": "7 of 7", "same_strongest_shell": true, "mean_change_in_the_largest_principal_value_percent": 4}, "r²SCAN": {"overlap_of_the_atoms'_spins": 0.86, "shells_with_the_same_sign_of_a": "7 of 7", "same_strongest_shell": true, "mean_change_in_the_largest_principal_value_percent": 32}, "PBEsol": {"overlap_of_the_atoms'_spins": 0.67, "shells_with_the_same_sign_of_a": "7 of 7", "same_strongest_shell": true, "mean_change_in_the_largest_principal_value_percent": 36}}, "host_crystal": {"space_group": "C2/m", "primitive_cell_Å": ["0.0000 3.0398 0.0000", "-1.3888 0.0000 5.6410", "6.1283 -1.5199 0.0022"], "supercell_matrix": [[-2, -2, -1], [-4, 1, 0], [1, -1, -2]], "nearest_image_Å": 12.6}, "run_times": ["a rough start in PBEsol or PBEsol+U, an HSE06 relaxation, and the couplings in HSE06 and then in the three other methods, in VASP (170 atoms): 7,870 s on 32 vCPUs (AMD EPYC)."]}